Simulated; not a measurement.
{"formula": "SnTaF7", "space_group": "P2_1/m", "property": "Bader charges", "method": {"name": "r²SCAN, with Bader's analysis of the density", "program": "our DFT code", "known_error": "In our tests on over 100 crystals, our DFT code's and VASP's mean charges of an element differed by 0.01 e in the median, and by about 0.3 e at most, in perchlorates, where our DFT code's match a calculation with all the electrons."}, "notes": ["Sites are numbered by element in the order of the structure's list, and are given only where an element's atoms differ by 0.05 e or more.", "A Bader charge is not an oxidation state: in a salt it's usually smaller, and in an alloy it also counts how the atoms share the space.", "Our own script averages the atoms' charges, and gives any maximum of the density on a bond between two like atoms of a non-metal or metalloid to those atoms.", "The values leave out spin–orbit coupling.", "The remaining notes are on the crystal's structure and ground state.", "The gap of a halide in r²SCAN is typically 25 to 35% too narrow, by our tests.", "With spin–orbit coupling a gap in r²SCAN is usually too narrow, so it needn't be nearer the real one than the gap without."], "caution": "The crystal's structure or ground state is in some doubt; see the notes after the results.", "structure": {"cell": {"a": 5.009, "b": 7.32, "c": 6.743, "beta": 92.66}, "sites": [["Sn", "2e", -0.0715, 0.25, 0.323], ["Ta", "2e", 0.4555, 0.25, 0.7972], ["F", "2e", 0.1607, 0.25, 0.9637], ["F", "2e", 0.5815, 0.25, 0.5115], ["F", "2e", 0.6205, 0.25, 0.0806], ["F", "4f", 0.2096, 0.0693, 0.6578], ["F", "4f", 0.3179, 0.545, 0.1981]], "relaxed_in": "r²SCAN", "starting_structure": "a calculated one from the Open Quantum Materials Database"}, "values": {"mean_charges_e": {"Sn": 1.73, "Ta": 3.28, "F": -0.72}, "charges_of_unlike_sites_e": {"F1": -0.68, "F2": -0.75, "F3": -0.74, "F4": -0.75, "F5": -0.67}, "mean_basin_volumes_Å3": {"Sn": 20.0, "Ta": 8.6, "F": 13.6}}, "ground_state": {"method": "r²SCAN", "program": "our DFT code", "energy_above_hull_meV_per_atom": 0, "magnetic_order": "none"}, "notes_on_the_results": {"notes": ["The remaining notes are on the crystal's structure and ground state.", "The crystal's relaxation moved far from the starting structure."]}, "run_times": {"this_property": ["Our DFT code, r²SCAN single point with Bader charges (18 atoms, 168 k-points): 11 s on 16 vCPUs (AMD EPYC)."]}}